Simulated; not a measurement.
{"formula": "Y3RhPt", "space_group": "P2_1/c", "property": "plasma frequency and Fermi velocity", "method": {"name": "r²SCAN", "program": "The DFT code and BoltzTraP2 26.3.1", "known_error": "In our tests on 28 metals, its plasma frequencies missed the measured ones by 13% in the median and were mostly too high, most of all in the magnets Fe and FeSn, at 1.7 and 2.6 times the measured."}, "notes": ["BoltzTraP2 interpolated the bands from 890 irreducible k-points. The sums over the Fermi surface are at 300 K, without spin–orbit coupling. The plasma frequency is Drude's, unscreened. All electrons are taken to have one mean free path λ, which isn't calculated. Correlations that make electrons heavier are left out."], "structure": {"cell": {"a": 8.613, "b": 7.253, "c": 8.177, "beta": 106.05}, "sites": [["Y", "4e", 0.0518, 0.0035, 0.2175], ["Y", "4e", 0.2876, 0.6531, 0.1098], ["Y", "4e", 0.355, 0.1888, 1.0031], ["Rh", "4e", 0.0568, 0.1864, 0.5197], ["Pt", "4e", 0.4076, 0.5368, 0.8142]], "relaxed_in": "r²SCAN", "starting_structure": "a calculated one from the Alexandria database"}, "values": {"plasma_frequency_eV": 2.1, "rms_fermi_velocity_1e5_m_per_s": 2.39, "resistivity_times_mean_free_path_1e-16_ohm_m2": 28.8, "lowest_plasma_frequency_eV": 1.97, "highest_plasma_frequency_eV": 2.26, "resistivity_times_mean_free_path_along_best_axis_1e-16_ohm_m2": 27.4, "resistivity_times_mean_free_path_along_worst_axis_1e-16_ohm_m2": 31.8}, "ground_state": {"method": "r²SCAN", "program": "dft", "energy_above_hull_meV_per_atom": 21, "magnetic_order": "none"}, "notes_on_the_results": {"notes": ["The plasma frequency is 2.26 eV along b, 2.08 at 4° from the normal to the ab plane and 1.97 at 4° from a, with a root mean square of 2.10. On their own k-mesh, these sums have 0.73 states per eV and atom at the Fermi level.", "The resistivity times λ is 27.4 × 10⁻¹⁶ Ω m² at 3° from the normal to the ab plane, 27.8 along b and 31.8 at 3° from a, with a harmonic mean of 28.8."]}, "run_times": {"this_property": ["r²SCAN single point with band energies, 8 runs (20 atoms, 90 k-points): from 36 s (bands at 53 k-points) to 2.2 min (bands at 320 k-points) on 16 vCPUs (Intel Xeon), summing to 13 min.", "BoltzTraP2, band interpolation and Boltzmann transport, 4 runs (20 atoms): from 2 s (10 bands, 53 irreducible k-points) to 4 s (11 bands, 890 irreducible k-points) on 4 vCPUs (AMD EPYC), summing to 12 s.", "Together these used 3.5 vCPU-hours."]}}